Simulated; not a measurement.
{"material": "amorphous SiO₂/largely crystalline HfO₂ with an oxide layer of Hg, at 3.6×10¹⁴ cations/cm²", "family": "thinner and thicker dipole layers between amorphous silica and largely crystalline hafnia", "design": {"dopant": "Hg", "codopant": null, "share": 50, "cations": 4}, "added_cations_1e14_per_cm2": {"Hg": 3.63}, "method": "Learned potentials made this structure. NEP89 quenched the two films, and PET-MAD relaxed them, and then, with every mass set to 25 u, melted the middle of the stack at 5000 K, held it at 3200 K for 4.5 ps, cooled it to 1400 K in 9 ps and then to 100 K, and relaxed it. r²SCAN at 500 eV (PAW, Γ point, dipole correction) then relaxed it for up to 12 steps, towards 0.12 eV/Å. Atoms tagged 0 stayed where the potentials put them, and those tagged 2 moved as one body. The undoped stacks' and crystalline oxides' values were calculated beforehand in the DFT code, with the same PAW files. A threshold shift is the vacuum step of a blank, which is the same stack with a layer of HfO₂, less this stack's. The blank's layer has as many cations as this one. What HSE06 adds to the blank is taken from a blank with eight. No cell was tested for whether bonds still join the silica to the hafnia.", "check_against_measurements": "At this dose the method failed its check. With La, Al and Y, mean shifts from the blank were 0.165 V off, where predicting no shift gives 0.166, though the three came out in the measured order. From the stack with no layer, which wasn't the check's zero, they were 0.05 V off. The measured values were interpolated or scaled from other doses, and the other elements and quantities are unchecked at this one. No measured shift was compared for Hg.", "limits": "There is no silicon channel, gate metal or fixed charge, and the layer was put at the interface by hand. The potentials have no explicit long-range electrostatics. PET-MAD's energies favour large dipoles more than r²SCAN's do, so it probably exaggerates differences between layers. The slab's free faces can set its gap. The melt's height is fixed by an assumed volume for each oxide, which the added thickness mostly repeats.", "note": "This is one small glass. Its step scatters from glass to glass by 0.6 to 1.2 V, depending on the layer, so only the mean of many is a prediction. A state's shares are as the DFT code divides it among the atoms, and another division would give other shares.", "zero_of_the_shifts": "The blank only adds HfO₂ to HfO₂, which should shift nothing, yet its vacuum step lies 0.21 ± 0.05 V from that of the stack with no layer, for an unknown cause. So the zero of these shifts is unsure by about that much, and those from the blank were mostly more negative than the measured ones.", "threshold_shift_of_all_cells_V": {"mean": -0.625, "standard_error": 0.087, "cells": 96, "mean_from_the_stack_with_no_layer": -0.365}, "r2SCAN": {"vacuum_step_hafnia_less_silica_eV": 2.208, "slab_gap_eV": 1.027, "highest_filled_state_shares": {"O": 0.93, "Si": 0.0, "Hf": 0.04, "Hg": 0.04}, "lowest_empty_state_shares": {"O": 0.59, "Si": 0.4, "Hf": 0.0, "Hg": 0.0}, "threshold_shift_V": -2.499, "largest_force_left_eV_per_angstrom": 0.095, "dopants": {"Hg": {"effective_coordination_number": 2.3, "oxygen_bond_angstrom": 2.064, "share_of_its_oxygens_on_Si": 0.11, "share_of_its_oxygens_on_Hf": 0.89}}, "Si_O_Si_bridges": 46, "oxygens_on_one_Si": 3, "O_O_bonds": 0}, "structure_from_the_learned_potentials": {"cell_angstrom": [10.5, 10.5, 28.0], "elements": "O O O O Si O O Si O Si O Si O O O O O Si Si O O Si Si Si O Si O O O Si O O O Si Si O O O Si O Si O O Si O Si O O Si O O O O O Si O O O O O O Si O Si Si O O O Si O O Si O O Hf O O O O O Hf O Hf Hf O O O Hf Hf O Hf Hf O O Hf Hf O O O O O O O O O Hf O O Hf Hf O O O O O O O Hf O O O Hf Hf Hf O Hf Hf O O O Hf O O O Hf O O O Hf O Hf O Hf O Hg Hg O O O Hg O Hg", "tags": "11101010110011101010101001111111010100000111000000000001100111001111000111221212221211212222211111112212122121221211212111211122221221122111212211111111", "positions_angstrom": [[2.299, 6.058, 11.435], [7.843, 8.469, 9.634], [9.684, 2.544, 12.157], [5.884, 2.443, 5.638], [0.516, 1.948, 11.518], [0.564, 1.267, 5.552], [6.988, 2.194, 12.135], [8.22, 1.629, 8.438], [8.686, 6.068, 9.614], [3.505, 5.487, 10.573], [4.979, 0.571, 7.403], [3.121, 4.092, 7.82], [7.054, 10.06, 11.52], [0.64, 9.5, 9.837], [1.18, 6.016, 13.851], [8.508, 2.124, 5.398], [9.418, 9.22, 11.671], [9.2, 8.319, 6.015], [1.74, 9.199, 8.767], [8.0, 7.351, 5.409], [5.681, 0.998, 9.959], [5.835, 0.018, 8.656], [7.951, 8.757, 11.214], [1.862, 1.843, 8.915], [3.276, 1.653, 5.769], [4.384, 7.878, 9.153], [8.232, 1.699, 10.047], [3.037, 5.054, 9.094], [10.191, 6.22, 11.706], [1.105, 6.612, 12.392], [8.074, 4.586, 11.664], [1.263, 8.269, 12.232], [7.012, 6.582, 7.686], [8.666, 6.009, 11.255], [3.934, 6.487, 6.307], [3.102, 8.868, 9.484], [9.583, 1.3, 7.634], [5.411, 6.386, 5.613], [4.66, 1.943, 6.587], [0.157, 7.94, 5.366], [6.974, 6.236, 6.084], [0.855, 0.434, 12.041], [3.143, 1.859, 9.883], [8.233, 3.212, 12.527], [1.915, 0.639, 7.823], [9.534, 1.0, 6.031], [1.792, 3.168, 7.952], [2.84, 7.321, 5.448], [8.152, 7.243, 8.646], [7.395, 0.229, 8.25], [2.162, 9.77, 5.562], [4.149, 7.168, 7.749], [7.429, 4.682, 5.766], [3.195, 5.057, 6.532], [1.643, 8.293, 5.945], [4.096, 1.668, 12.382], [4.546, 6.752, 10.307], [9.048, 9.944, 5.764], [7.467, 2.858, 7.68], [7.755, 7.262, 11.86], [4.051, 4.089, 11.208], [6.97, 1.093, 10.967], [4.41, 3.12, 7.676], [1.981, 0.748, 6.178], [3.313, 2.609, 11.353], [0.552, 1.818, 9.862], [5.521, 8.98, 8.969], [1.781, 2.907, 11.861], [7.337, 3.072, 6.072], [9.196, 7.953, 7.618], [1.437, 8.235, 7.542], [0.472, 9.466, 11.507], [5.322, 4.63, 14.677], [0.449, 8.416, 19.013], [2.259, 0.561, 22.207], [0.506, 6.959, 22.631], [8.057, 3.53, 14.059], [2.262, 9.807, 20.622], [8.259, 10.4, 14.202], [5.76, 9.815, 20.619], [9.258, 0.562, 22.204], [5.759, 7.288, 20.82], [2.104, 7.615, 18.139], [5.759, 0.564, 22.203], [0.586, 5.819, 17.945], [8.899, 9.12, 16.903], [5.759, 2.038, 20.813], [7.248, 4.311, 15.717], [7.51, 8.401, 21.103], [7.51, 4.519, 22.576], [5.759, 5.814, 22.208], [0.51, 3.147, 21.105], [4.01, 4.518, 22.579], [1.691, 4.026, 16.247], [7.674, 0.333, 16.041], [7.632, 7.481, 17.068], [7.085, 6.234, 15.61], [7.815, 5.954, 18.414], [7.62, 3.244, 18.995], [0.548, 0.601, 18.89], [0.509, 4.517, 22.576], [9.26, 7.283, 20.81], [2.186, 9.388, 17.219], [7.512, 6.961, 22.63], [7.544, 8.603, 19.023], [7.51, 3.151, 21.102], [2.259, 7.28, 20.816], [9.343, 1.079, 16.886], [4.008, 8.399, 21.106], [9.302, 4.621, 18.501], [7.509, 9.769, 22.578], [0.508, 9.766, 22.573], [2.475, 2.044, 17.641], [2.259, 2.03, 20.815], [6.613, 2.097, 16.187], [3.813, 8.603, 19.037], [4.007, 6.96, 22.634], [5.418, 5.508, 18.683], [9.26, 2.033, 20.815], [2.254, 6.889, 16.171], [4.214, 3.375, 19.023], [2.28, 3.984, 18.285], [4.008, 3.15, 21.104], [5.711, 9.409, 18.409], [4.623, 0.654, 18.345], [2.475, 0.246, 18.559], [2.259, 5.81, 22.208], [5.758, 4.566, 20.621], [4.008, 1.71, 22.631], [4.01, 9.768, 22.58], [9.39, 10.133, 18.545], [7.508, 1.712, 22.628], [9.257, 9.81, 20.62], [5.662, 7.269, 17.801], [5.994, 2.227, 18.155], [9.26, 4.56, 20.618], [0.509, 1.708, 22.634], [0.464, 3.43, 19.018], [0.576, 5.713, 15.831], [3.422, 5.801, 18.371], [9.259, 5.813, 22.202], [7.245, 0.549, 18.322], [0.51, 8.396, 21.102], [2.261, 4.559, 20.623], [4.698, 2.988, 13.78], [3.909, 5.873, 15.495], [6.386, 9.29, 16.48], [5.849, 4.234, 17.279], [9.203, 4.357, 16.497], [0.504, 2.159, 16.494], [9.571, 6.974, 15.63], [9.133, 8.59, 14.484]]}, "structure_after_r2SCAN": {"cell_angstrom": [10.5, 10.5, 28.0], "elements": "O O O O Si O O Si O Si O Si O O O O O Si Si O O Si Si Si O Si O O O Si O O O Si Si O O O Si O Si O O Si O Si O O Si O O O O O Si O O O O O O Si O Si Si O O O Si O O Si O O Hf O O O O O Hf O Hf Hf O O O Hf Hf O Hf Hf O O Hf Hf O O O O O O O O O Hf O O Hf Hf O O O O O O O Hf O O O Hf Hf Hf O Hf Hf O O O Hf O O O Hf O O O Hf O Hf O Hf O Hg Hg O O O Hg O Hg", "tags": "11101010110011101010101001111111010100000111000000000001100111001111000111221212221211212222211111112212122121221211212111211122221221122111212211111111", "positions_angstrom": [[2.29, 6.067, 11.364], [7.79, 8.457, 9.63], [9.764, 2.574, 12.139], [5.884, 2.443, 5.638], [0.579, 1.938, 11.54], [0.564, 1.267, 5.552], [7.104, 2.18, 12.191], [8.22, 1.629, 8.438], [8.767, 6.106, 9.604], [3.519, 5.49, 10.561], [4.979, 0.571, 7.403], [3.121, 4.092, 7.82], [7.076, 10.038, 11.554], [0.63, 9.48, 9.846], [1.396, 6.053, 13.873], [8.508, 2.124, 5.398], [9.42, 9.19, 11.63], [9.2, 8.319, 6.015], [1.732, 9.126, 8.817], [8.0, 7.351, 5.409], [5.725, 0.975, 9.984], [5.835, 0.018, 8.656], [7.95, 8.719, 11.226], [1.862, 1.843, 8.915], [3.276, 1.653, 5.769], [4.399, 7.858, 9.162], [8.247, 1.683, 10.041], [3.049, 5.067, 9.073], [10.223, 6.177, 11.784], [1.162, 6.599, 12.428], [8.117, 4.535, 11.558], [1.294, 8.252, 12.201], [7.012, 6.582, 7.686], [8.721, 5.984, 11.259], [3.934, 6.487, 6.307], [3.095, 8.801, 9.513], [9.583, 1.3, 7.634], [5.411, 6.386, 5.613], [4.66, 1.943, 6.587], [0.157, 7.94, 5.366], [6.974, 6.236, 6.084], [0.883, 0.411, 12.036], [3.16, 1.866, 9.882], [8.333, 3.247, 12.556], [1.915, 0.639, 7.823], [9.534, 1.0, 6.031], [1.792, 3.168, 7.952], [2.84, 7.321, 5.448], [8.152, 7.243, 8.646], [7.395, 0.229, 8.25], [2.162, 9.77, 5.562], [4.149, 7.168, 7.749], [7.429, 4.682, 5.766], [3.195, 5.057, 6.532], [1.643, 8.293, 5.945], [4.277, 1.821, 12.431], [4.595, 6.729, 10.293], [9.048, 9.944, 5.764], [7.467, 2.858, 7.68], [7.767, 7.215, 11.829], [4.1, 4.107, 11.16], [7.015, 1.085, 11.018], [4.41, 3.12, 7.676], [1.981, 0.748, 6.178], [3.397, 2.619, 11.374], [0.574, 1.812, 9.875], [5.494, 8.986, 8.93], [1.863, 2.866, 11.88], [7.337, 3.072, 6.072], [9.196, 7.953, 7.618], [1.437, 8.235, 7.542], [0.472, 9.446, 11.536], [5.648, 4.802, 14.751], [1.008, 8.828, 19.104], [2.803, 0.982, 22.321], [1.051, 7.38, 22.745], [8.249, 3.728, 14.043], [2.807, 10.228, 20.737], [8.802, 10.867, 14.309], [6.304, 10.236, 20.734], [9.802, 0.983, 22.319], [6.304, 7.709, 20.934], [2.615, 7.988, 18.157], [6.303, 0.986, 22.318], [0.98, 6.252, 18.003], [9.422, 9.474, 17.002], [6.303, 2.459, 20.928], [7.666, 4.642, 15.785], [8.055, 8.822, 21.217], [8.054, 4.94, 22.69], [6.303, 6.235, 22.322], [1.055, 3.568, 21.219], [4.555, 4.939, 22.694], [2.216, 4.409, 16.377], [8.189, 0.739, 16.194], [8.107, 7.851, 17.139], [7.517, 6.555, 15.679], [8.306, 6.331, 18.498], [8.146, 3.639, 19.096], [1.1, 0.989, 18.974], [1.054, 4.938, 22.69], [9.804, 7.704, 20.924], [2.73, 9.763, 17.272], [8.057, 7.382, 22.744], [8.087, 8.986, 19.123], [8.054, 3.572, 21.216], [2.804, 7.701, 20.931], [9.878, 1.451, 17.003], [4.552, 8.82, 21.221], [9.768, 4.975, 18.624], [8.054, 10.19, 22.692], [1.052, 10.188, 22.688], [3.035, 2.422, 17.788], [2.804, 2.451, 20.93], [7.074, 2.454, 16.311], [4.318, 9.017, 19.13], [4.551, 7.381, 22.749], [5.943, 5.899, 18.793], [9.805, 2.454, 20.93], [2.652, 7.197, 16.178], [4.772, 3.8, 19.138], [2.828, 4.346, 18.412], [4.553, 3.572, 21.219], [6.247, 9.786, 18.536], [5.152, 1.034, 18.459], [3.023, 0.586, 18.677], [2.803, 6.232, 22.323], [6.303, 4.987, 20.736], [4.553, 2.131, 22.745], [4.555, 10.19, 22.694], [9.974, 10.465, 18.656], [8.052, 2.133, 22.743], [9.801, 10.232, 20.734], [6.175, 7.664, 17.918], [6.494, 2.605, 18.29], [9.804, 4.981, 20.733], [1.053, 2.129, 22.748], [0.986, 3.855, 19.113], [0.921, 6.003, 15.962], [3.93, 6.194, 18.409], [9.803, 6.234, 22.317], [7.759, 0.931, 18.413], [1.054, 8.818, 21.216], [2.806, 4.98, 20.738], [4.95, 3.209, 13.792], [4.226, 6.069, 15.535], [6.923, 9.667, 16.59], [6.366, 4.62, 17.375], [9.646, 4.725, 16.55], [1.055, 2.521, 16.665], [10.03, 7.361, 15.59], [9.646, 9.068, 14.619]]}, "run_times": ["melt and quench of 2 cells with the learned potential PET-MAD, 64 runs (152 atoms): 1,968 to 5,319 s each on 4 vCPUs (AMD EPYC, Intel Xeon).", "r²SCAN relaxation, 122 runs (152 atoms): 125 to 1,780 s each on 16 vCPUs (AMD EPYC, Intel Xeon).", "HSE06 single point, 4 runs (152 atoms): 335 to 426 s each on 16 vCPUs (AMD EPYC)."]}